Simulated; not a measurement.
{"property": "how strain changes a hop's barrier", "host": "monoclinic HfO2", "formula": "HfO2", "defect": "an interstitial B", "symbol": "B_i", "method": "Plane-wave PAW DFT, in a supercell of 144 sites with one k-point away from Γ, Gaussian smearing of 0.01 eV and no symmetry, at 0 K and without vibrations, dispersion or spin–orbit coupling. The starts are the lowest form and the highest saddle of the lowest path for long-range travel that a search with elastic bands had found in r²SCAN, without strain and with an older build. r²SCAN relaxed the atoms to 0.005 eV/Å without strain, and to 0.01 at each strain of the series. The saddle, to twice those forces, came from a minimum-mode search that tested its curvature and order once but not its ends, and was mostly followed by relaxations across that mode and our own Newton steps along it. HSE06 and PBEsol each moved the atoms again, without strain. Each method has its own lattice and elastic constants, and its cutoff's middle is 570 eV in r²SCAN, 510 eV in HSE06 and 510 eV in PBEsol. Each relaxed cell was searched for lower electronic states. A strained one starts from the unstrained structure and magnetic order, so another form may come lower under strain. Dipoles come from the stress less the perfect supercell's, averaged over the defect's own symmetry. Charged formation energies have Kumagai and Oba's correction, with r²SCAN's static permittivity and its slope in the strain. Their dipoles take the band edge's own slope, in place of the program's estimated offset. A barrier is a plain difference of energies.", "known_error": "This kind missed its check against measurements. The main methods missed five measured migration volumes, all small, by 93% of their mean size on average. Only one was in a host with a gap, germanium, where r²SCAN has the right sign but over twice the size. No saddle's anisotropy was checked. A migration volume can depend on the supercell's size, mostly in oxides and Ge. In r²SCAN a larger supercell changed 13 of 77 migration volumes by over 10% and 0.5 Å³, with a median of 19% among those. Ten of them were among the 32 in oxides, and two among the five in Ge.", "definitions": "Strain and stress are positive in tension. The conventional cell's a lies along x and its b in the plane of x and y, and tensors are listed as xx, yy, zz, yz, xz and xy. The elastic dipole is minus the formation energy's slope in the strain, with the atoms' chemical potentials fixed. The relaxation volume is that energy's slope in the pressure, where 1 Å³ is 6.24 meV/GPa. It's the crystal's change of volume at a fixed number of sites. An atom's listed neighbours are only its nearest, and may leave out bonds that are over about a tenth longer. A charged defect's values depend on where its electrons go, and have the Fermi level tied to the valence band's top unless they name the conduction band. Where a strain splits either edge, dipoles and slopes take its mean. The barrier is the saddle's energy over the lowest form's, which needn't lie beside it, and leaves out the defect's formation. The migration dipole is the saddle's less the mean over the lowest form's orientations, and a positive migration volume means that pressure raises the barrier. Under biaxial strain the crystal is a film on the named plane with a free face, and under uniaxial stress a bar along the named direction with free sides, both by linear elasticity.", "notes": ["Another form lay within 0.15 eV of the lowest, and could fall below it under strain.", "This charge needn't be the stable one at a given Fermi level.", "The series changes the barrier by more than the margin at which the search met another saddle on this path. No such rival was strained, so at the larger strains this needn't be the barrier to travel.", "Without strain, one such path runs only along one line, or any equivalent one, and the search found none as low that spreads further."], "host_crystal": {"space_group": "P2_1/c", "a_b_c_Å": {"r²SCAN": [5.113, 5.182, 5.295], "HSE06": [5.127, 5.174, 5.302], "PBEsol": [5.096, 5.177, 5.271]}, "β_in_r²SCAN_degrees": 99.5, "volume_per_atom_Å3": {"r²SCAN": 11.53, "HSE06": 11.56, "PBEsol": 11.43}, "bulk_modulus_GPa": {"r²SCAN": 195, "HSE06": 209, "PBEsol": 185}, "elastic_constants_in_r²SCAN_GPa": {"C11": 346, "C12": 180, "C13": 97, "C15": 48, "C22": 431, "C23": 173, "C25": -9, "C33": 280, "C35": 8, "C44": 96, "C46": -11, "C55": 100, "C66": 142}, "band_gap_eV": {"r²SCAN": 4.59, "HSE06": 5.72, "PBEsol": 3.97}, "gap_under_pressure_meV_per_GPa": {"r²SCAN": 5.4, "HSE06": 0.4, "PBEsol": 9.3}}, "lowest_form": {"charge": 3, "net_spin_μB": 0, "structure_in_r²SCAN": {"point_group_within_0.1_Å": "1", "in_words": "One B lies between the sites, with 4 O at 1.43 to 1.52 Å. The host's other largest moves are O by 0.36 Å, O by 0.34 Å, Hf by 0.31 Å and O by 0.30 Å.", "nearest_atoms_Å": ["B 0.00 0.00 0.00", "O -0.60 -0.75 -1.06", "O 1.35 -0.38 0.39", "O -0.11 1.46 -0.26", "O -0.93 -0.08 1.20", "Hf -2.18 0.78 -0.49"]}, "Bader_charges_and_volumes_in_r²SCAN": "B +2.40 e and 1.1 Å³; the perfect host's Hf +2.73 e and 9.8 Å³; the perfect host's O -1.36 e and 12.4 Å³", "elastic_dipole_eV": {"r²SCAN": [0.4, 14.7, 13.2, 3.5, 4.6, -5.8], "HSE06": [1.4, 14.3, 16.3, 3.4, 4.6, -5.8], "PBEsol": [-0.9, 14.9, 10.4, 3.3, 4.7, -5.2]}, "relaxation_volume_Å3": {"r²SCAN": 5.6, "HSE06": 7.1, "PBEsol": 4.0}, "relaxation_volume_with_the_Fermi_level_at_the_conduction_band_Å3": {"r²SCAN": 8.2, "HSE06": 7.3, "PBEsol": 8.4}}, "saddle": {"charge": 3, "net_spin_μB": 0, "structure_in_r²SCAN": {"point_group_within_0.1_Å": "1", "in_words": "One B lies between the sites, with 3 O at 1.40 to 1.42 Å. The host's other largest moves are O by 0.62 Å, O by 0.55 Å and O by 0.41 Å.", "nearest_atoms_Å": ["B 0.00 0.00 0.00", "O 0.51 0.23 1.28", "O 0.80 -0.84 -0.78", "O -1.41 -0.17 0.00", "O 0.26 1.50 -1.41"]}, "Bader_charges_and_volumes_in_r²SCAN": "B +2.37 e and 1.4 Å³", "elastic_dipole_eV": {"r²SCAN": [-5.0, 17.9, 0.9, 4.8, 2.6, -2.2], "HSE06": [-3.7, 18.0, 3.9, 5.2, 2.3, -2.1], "PBEsol": [-5.2, 17.4, 0.1, 4.3, 3.0, -2.4]}, "relaxation_volume_Å3": {"r²SCAN": -0.9, "HSE06": 1.7, "PBEsol": -1.7}, "relaxation_volume_with_the_Fermi_level_at_the_conduction_band_Å3": {"r²SCAN": 1.7, "HSE06": 1.9, "PBEsol": 2.8}}, "hop": {"largest_moves_between_its_ends": "B by (0.3, 1.0, -0.9) Å", "barrier_eV": {"r²SCAN": 0.55, "HSE06": 0.69, "PBEsol": 0.53}, "migration_dipole_eV": {"r²SCAN": [-5.3, 3.2, -12.3, 4.8, -2.0, -2.2], "HSE06": [-5.2, 3.7, -12.3, 5.2, -2.3, -2.1], "PBEsol": [-4.3, 2.5, -10.3, 4.3, -1.7, -2.4]}, "migration_volume_Å3": {"r²SCAN": -6.5, "HSE06": -5.4, "PBEsol": -5.6}, "slopes_of_the_barrier": {"meV_per_%_of_biaxial_strain": {"(0 0 1)": {"r²SCAN": -102, "HSE06": -107, "PBEsol": -83}}, "meV_per_%_of_strain_under_uniaxial_stress": {"[1 0 0]": {"r²SCAN": 45, "HSE06": 39, "PBEsol": 34}}}, "classical_rates_with_an_assumed_prefactor_of_1e13_per_s": {"at_400_°C": {"log10_of_hops_per_s": {"r²SCAN": 8.9, "HSE06": 7.8, "PBEsol": 9.1}, "factor_at_1_GPa_of_pressure": {"r²SCAN": 2.0, "HSE06": 1.8, "PBEsol": 1.8}, "range_of_the_methods_in_decades": 1.2}, "at_1000_°C": {"log10_of_hops_per_s": {"r²SCAN": 10.8, "HSE06": 10.3, "PBEsol": 10.9}, "factor_at_1_GPa_of_pressure": {"r²SCAN": 1.4, "HSE06": 1.4, "PBEsol": 1.4}, "range_of_the_methods_in_decades": 0.6}}}, "agreement_of_the_methods": "Each of the defect's volumes and slopes has 3 methods. Of the 7 that aren't close to zero, they differ on the sign of 1 (the volume of the saddle), and their range is a median 26% of the largest size.", "series_in_r²SCAN": {"hydrostatic_pressure": {"volume_change_%": [-1.5, 0.0, 1.5], "pressure_GPa": [2.81, 0.0, -3.03], "lowest_form": {"mean_distance_from_B_to_its_4_nearest_O_Å": [1.471, 1.473, 1.475]}, "saddle": {"mean_distance_from_B_to_its_3_nearest_O_Å": [1.399, 1.406, 1.412]}, "barrier_eV": [0.433, 0.547, 0.664]}, "biaxial_strain_on_(0 0 1)": {"strain_%": [-2.0, -1.0, 0.0, 1.0, 2.0], "stress_GPa": [-8.93, -4.41, 0.0, 4.25, 8.31], "volume_change_per_unit_strain": 1.05, "lowest_form": {"mean_distance_from_B_to_its_4_nearest_O_Å": [1.465, 1.469, 1.473, 1.476, 1.48]}, "saddle": {"mean_distance_from_B_to_its_3_nearest_O_Å": [1.4, 1.403, 1.406, 1.408, 1.411]}, "barrier_eV": [0.76, 0.65, 0.547, 0.445, 0.344]}, "uniaxial_stress_along_[1 0 0]": {"strain_%": [-1.0, 0.0, 1.0], "stress_GPa": [-2.36, 0.0, 2.48], "volume_change_per_unit_strain": 0.52, "lowest_form": {"mean_distance_from_B_to_its_4_nearest_O_Å": [1.472, 1.473, 1.473]}, "saddle": {"mean_distance_from_B_to_its_3_nearest_O_Å": [1.403, 1.406, 1.409]}, "barrier_eV": [0.499, 0.547, 0.588]}}, "run_times": ["r²SCAN relaxation and search for lower states of the perfect supercell, in the DFT code (144 atoms): 178 s on 16 vCPUs (AMD EPYC).", "r²SCAN relaxation and search for lower states, in the DFT code (145 atoms): 198 s on 16 vCPUs (AMD EPYC).", "r²SCAN relaxations and searches for lower states under strain of the perfect supercell, in the DFT code, 3 runs (144 atoms): 237 to 475 s each on 16 vCPUs (AMD EPYC).", "r²SCAN relaxations and searches for lower states under strain, in the DFT code (145 atoms): 946 s on 16 vCPUs (AMD EPYC).", "r²SCAN saddle search and search for lower states, in the DFT code (145 atoms): 469 s on 16 vCPUs (AMD EPYC).", "r²SCAN saddle searches and searches for lower states under strain, in the DFT code (145 atoms): 1,316 s on 16 vCPUs (AMD EPYC).", "HSE06 relaxation and search for lower states of the perfect supercell, in the DFT code (144 atoms): 42 s on one H200.", "HSE06 relaxation and search for lower states, in the DFT code (145 atoms): 42 s on one H200.", "HSE06 saddle search and search for lower states, in the DFT code (145 atoms): 53 s on one H200.", "PBEsol relaxation and search for lower states of the perfect supercell, in the DFT code (144 atoms): 105 s on 8 vCPUs (AMD EPYC).", "PBEsol relaxation and search for lower states, in the DFT code (145 atoms): 147 s on 8 vCPUs (AMD EPYC).", "PBEsol saddle search and search for lower states, in the DFT code (145 atoms): 190 s on 8 vCPUs (AMD EPYC)."]}